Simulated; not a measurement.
{"material": "amorphous Al₀.₅Si₀.₅N₁.₁₇ on 4H-SiC", "family": "amorphous insulators on GaN and silicon carbide", "design": {"channel": "4H-SiC", "host": "Al", "guest": "Si", "share": 0.5, "nitrogen": 1}, "what": "one cell of amorphous Al₀.₅Si₀.₅N₁.₁₇", "formula": "Al30N70Si30", "method": "Quenched from the melt with the learned potential PET-MAD, which also gave the vibrations, and relaxed with its cell in r²SCAN (our DFT code). The gap with vibrations is from one snapshot, so its difference from the gap at rest is noisy. A gap is at Γ. It passes over one filled level for every 20 anions, and up to as many empty ones that are spread over fewer than ten atoms. The optical permittivity is from r²SCAN in VASP.", "check_against_measurements": {"summary": "Barriers for holes were compared with 18 photoemission values from three groups, mostly of simple oxides on GaN. A change of insulator within one group's values was 0.63 eV off, against 1.03 eV for predicting no change, but among the metal oxides alone it was hardly better than predicting no change. Barriers for electrons failed the same check (1.6 eV off, no better than no change), and oxynitrides, the interface's own dipole and the other properties are unchecked.", "properties": {"barrier for holes": {"bar": "missed, with an error in a change of 0.63 eV, where 0.5 was allowed and predicting no change gives 1.03", "least_change_taken_as_resolved": "0.65 eV"}}, "failed": {"barrier for electrons": "an error in a change of 1.63 eV, against a bar of 0.50 and 1.60 for predicting no change"}}, "known_limit": "Against 12 measured cases on GaN and SiC, ten of this method's conduction edges were within about 0.8 eV, as often high as low. MgO's was about 3 eV too low, and that of an oxide of Al and Ti 1.5 eV too high. So a change in the barrier for electrons between insulators was no better than predicting none.", "caveats": ["By our own rule, a cell is partly crystallised if its cations' strongest Bragg peak is over half a perfect crystal's. Glassy ones have 0.15 to 0.4 of it, and some lie between.", "The hybrid's gaps of these glasses can miss those of real films by about 2 eV either way. Silica's is 9.9 eV against a measured 8.9 (Afanas'ev and Stesmans, 2000), and MgO's barriers on GaN are 2.3 eV for holes and 0.1 for electrons, against a measured 1.2 and 2.8 (Supardan and colleagues, 2019)."], "quench_ps": 13.8, "partly_crystallised": false, "density_g_cm3": 2.888, "optical_permittivity_zz": 4.072, "gap_ev": {"r2scan": 2.783, "hse06": 3.616, "dielectric_dependent_pbe0": 4.323, "dielectric_dependent_pbe0_with_vibrations": 4.163}, "cations": {"Al": {"anions_around": 4.033, "median_bond_angstrom": 1.904}, "Si": {"anions_around": 3.9, "median_bond_angstrom": 1.734}}, "largest_force_left_ev_angstrom": 0.015, "structure_from_learned_potential": {"lattice_angstrom": [[11.526, 0.0, 0.0], [0.0, 11.526, 0.0], [0.0, 0.0, 11.526]], "sites_fractional": [["N", 0.4827, 0.8723, 0.0714], ["N", 0.7543, 0.3171, 0.2963], ["Al", 0.2267, 0.8017, 0.609], ["N", 0.9858, 0.1411, 0.9851], ["N", 0.1134, 0.7126, 0.8902], ["Al", 0.65, 0.2448, 0.1937], ["N", 0.406, 0.1453, 0.7794], ["Si", 0.0173, 0.3957, 0.5016], ["N", 0.7608, 0.3287, 0.5641], ["Al", 0.6444, 0.7666, 0.6591], ["N", 0.6295, 0.1232, 0.6898], ["Al", 0.139, 0.4133, 0.7829], ["N", 0.5072, 0.3481, 0.6566], ["Al", 0.9778, 0.62, 0.184], ["N", 0.739, 0.2066, 0.0569], ["Al", 0.1025, 0.018, 0.0063], ["N", 0.013, 0.1148, 0.7336], ["Si", 0.6846, 0.884, 0.4772], ["Al", 0.0897, 0.0191, 0.5487], ["N", 0.1929, 0.2256, 0.3076], ["Al", 0.7832, 0.6236, 0.9971], ["Al", 0.7219, 0.0624, 0.9771], ["Al", 0.1321, 0.7311, 0.0524], ["Al", 0.352, 0.8121, 0.0076], ["N", 0.2435, 0.505, 0.882], ["N", 0.382, 0.8633, 0.5928], ["Al", 0.4827, 0.3595, 0.4805], ["N", 0.1869, 0.0388, 0.8759], ["N", 0.9255, 0.4999, 0.2681], ["Si", 0.43, 0.3537, 0.1363], ["Al", 0.1966, 0.5678, 0.4308], ["N", 0.1342, 0.1686, 0.5263], ["N", 0.5333, 0.5097, 0.4332], ["N", 0.1417, 0.8738, 0.3258], ["N", 0.7841, 0.903, 0.3531], ["N", 0.1253, 0.7082, 0.5087], ["Si", 0.5365, 0.6577, 0.885], ["N", 0.0039, 0.3351, 0.6369], ["Si", 0.1974, 0.6287, 0.801], ["Al", 0.5675, 0.7329, 0.1144], ["Si", 0.5546, 0.1456, 0.8126], ["Si", 0.8346, 0.6323, 0.7372], ["N", 0.3873, 0.2206, 0.154], ["Si", 0.8863, 0.0073, 0.3911], ["Si", 0.3223, 0.0418, 0.8347], ["Si", 0.2424, 0.1997, 0.1688], ["Al", 0.5065, 0.924, 0.2229], ["N", 0.4105, 0.8597, 0.3381], ["N", 0.7143, 0.6277, 0.6492], ["N", 0.5807, 0.7605, 0.4901], ["N", 0.622, 0.0707, 0.2464], ["N", 0.9796, 0.9323, 0.4771], ["N", 0.349, 0.2819, 0.5079], ["Si", 0.3745, 0.5299, 0.9417], ["Al", 0.3522, 0.2594, 0.6666], ["Si", 0.9142, 0.1452, 0.8464], ["N", 0.2722, 0.7574, 0.1301], ["N", 0.5733, 0.9804, 0.4578], ["N", 0.1788, 0.0615, 0.1432], ["N", 0.8704, 0.4933, 0.7628], ["Si", 0.794, 0.2657, 0.4345], ["N", 0.9492, 0.7139, 0.3392], ["Si", 0.7192, 0.9539, 0.2181], ["N", 0.6372, 0.6777, 0.9847], ["Si", 0.9854, 0.7625, 0.8268], ["Al", 0.6566, 0.5969, 0.5024], ["Si", 0.731, 0.3134, 0.9509], ["N", 0.11, 0.5848, 0.1118], ["Si", 0.3992, 0.81, 0.7346], ["Si", 0.0916, 0.9647, 0.2177], ["N", 0.9605, 0.2735, 0.1655], ["Al", 0.6067, 0.5018, 0.2791], ["N", 0.0352, 0.3939, 0.9324], ["N", 0.2935, 0.7101, 0.7243], ["N", 0.9516, 0.7159, 0.6842], ["N", 0.5834, 0.2343, 0.4434], ["N", 0.4042, 0.6736, 0.9536], ["N", 0.7844, 0.1128, 0.4329], ["N", 0.499, 0.5128, 0.8531], ["N", 0.8454, 0.2838, 0.8407], ["Si", 0.8908, 0.3623, 0.2625], ["N", 0.7416, 0.6076, 0.3631], ["Al", 0.7394, 0.0164, 0.7081], ["Al", 0.6303, 0.2457, 0.5979], ["Al", 0.7865, 0.7449, 0.2709], ["Si", 0.4673, 0.8768, 0.4745], ["N", 0.8067, 0.0488, 0.8452], ["N", 0.3769, 0.9054, 0.8558], ["N", 0.3523, 0.4727, 0.0814], ["N", 0.9544, 0.5342, 0.5109], ["N", 0.5401, 0.7717, 0.782], ["Al", 0.347, 0.6106, 0.1762], ["Si", 0.042, 0.2768, 0.0329], ["N", 0.2097, 0.2836, 0.7312], ["Al", 0.8848, 0.1323, 0.1202], ["N", 0.5649, 0.3804, 0.179], ["N", 0.9894, 0.9054, 0.8659], ["Al", 0.0383, 0.2029, 0.3032], ["N", 0.1469, 0.9274, 0.6619], ["N", 0.8557, 0.7099, 0.1186], ["N", 0.5795, 0.0482, 0.9183], ["Al", 0.5282, 0.9068, 0.9212], ["Si", 0.627, 0.1044, 0.3988], ["N", 0.9451, 0.3031, 0.4002], ["Al", 0.4647, 0.6536, 0.3719], ["N", 0.3032, 0.636, 0.3389], ["N", 0.5092, 0.6263, 0.2199], ["Si", 0.542, 0.3928, 0.7879], ["N", 0.1228, 0.55, 0.6985], ["Si", 0.8895, 0.5823, 0.385], ["Si", 0.2206, 0.2717, 0.4438], ["Si", 0.0348, 0.6239, 0.607], ["Al", 0.1714, 0.4581, 0.0334], ["Si", 0.0958, 0.223, 0.6615], ["Si", 0.8975, 0.4255, 0.8883], ["N", 0.156, 0.4162, 0.4537], ["Al", 0.9005, 0.8536, 0.0366], ["N", 0.804, 0.98, 0.0961], ["N", 0.7334, 0.8903, 0.6158], ["Al", 0.8554, 0.3584, 0.6831], ["Al", 0.2733, 0.7953, 0.2868], ["N", 0.8543, 0.7012, 0.8753], ["N", 0.0503, 0.8812, 0.0944], ["N", 0.6475, 0.8264, 0.2151], ["Si", 0.0829, 0.9838, 0.781], ["N", 0.5996, 0.29, 0.8727], ["N", 0.7863, 0.4511, 0.9856], ["N", 0.1786, 0.2974, 0.072], ["N", 0.9693, 0.0553, 0.27], ["Si", 0.0412, 0.8068, 0.4137]]}, "structure_after_r2scan": {"lattice_angstrom": [[12.091, -0.042, -0.043], [-0.042, 11.197, -0.143], [-0.043, -0.143, 11.181]], "sites_fractional": [["N", 0.486, 0.8747, 0.0765], ["N", 0.7555, 0.3217, 0.2871], ["Al", 0.2334, 0.8094, 0.606], ["N", 0.9832, 0.1359, 0.9782], ["N", 0.113, 0.7142, 0.8966], ["Al", 0.6564, 0.236, 0.1846], ["N", 0.4134, 0.1503, 0.7787], ["Si", 0.02, 0.4022, 0.497], ["N", 0.7552, 0.3619, 0.5565], ["Al", 0.6298, 0.7505, 0.6531], ["N", 0.6373, 0.128, 0.6812], ["Al", 0.1348, 0.4126, 0.784], ["N", 0.5083, 0.3478, 0.6529], ["Al", 0.9729, 0.6263, 0.1896], ["N", 0.7464, 0.1993, 0.0493], ["Al", 0.0918, 0.0033, 0.9848], ["N", 0.0176, 0.1222, 0.725], ["Si", 0.6755, 0.874, 0.4756], ["Al", 0.1135, 0.0142, 0.5002], ["N", 0.1876, 0.227, 0.2949], ["Al", 0.7757, 0.6194, 0.0024], ["Al", 0.731, 0.0503, 0.9653], ["Al", 0.1333, 0.7297, 0.0619], ["Al", 0.354, 0.8177, 0.0201], ["N", 0.2394, 0.5085, 0.8896], ["N", 0.3843, 0.8689, 0.5974], ["Al", 0.4795, 0.3507, 0.4784], ["N", 0.1943, 0.0543, 0.8683], ["N", 0.9226, 0.5033, 0.2711], ["Si", 0.421, 0.3353, 0.1309], ["Al", 0.2008, 0.5775, 0.433], ["N", 0.1261, 0.1763, 0.5039], ["N", 0.5473, 0.4955, 0.4369], ["N", 0.1426, 0.8929, 0.3425], ["N", 0.7809, 0.9022, 0.357], ["N", 0.1244, 0.713, 0.5126], ["Si", 0.5287, 0.6505, 0.8899], ["N", 0.0034, 0.34, 0.6336], ["Si", 0.1961, 0.6329, 0.8053], ["Al", 0.5631, 0.7284, 0.1181], ["Si", 0.5594, 0.1437, 0.8044], ["Si", 0.8367, 0.6455, 0.7466], ["N", 0.3703, 0.2007, 0.1347], ["Si", 0.8831, 0.0068, 0.3981], ["Si", 0.3251, 0.0502, 0.8375], ["Si", 0.2314, 0.1904, 0.1542], ["Al", 0.5099, 0.9362, 0.2289], ["N", 0.4048, 0.8947, 0.3396], ["N", 0.7128, 0.6179, 0.6676], ["N", 0.5628, 0.763, 0.4895], ["N", 0.6286, 0.0716, 0.2432], ["N", 0.9767, 0.9373, 0.4837], ["N", 0.3446, 0.2847, 0.4984], ["Si", 0.3666, 0.5271, 0.951], ["Al", 0.3484, 0.2599, 0.6631], ["Si", 0.9187, 0.1379, 0.8352], ["N", 0.271, 0.759, 0.1399], ["N", 0.5791, 0.9831, 0.4592], ["N", 0.1647, 0.0502, 0.1302], ["N", 0.8791, 0.5056, 0.7707], ["Si", 0.7964, 0.2753, 0.4289], ["N", 0.9548, 0.719, 0.3406], ["Si", 0.7182, 0.9484, 0.2174], ["N", 0.6346, 0.6697, 0.9842], ["Si", 0.9946, 0.7749, 0.8337], ["Al", 0.6904, 0.5294, 0.5202], ["Si", 0.7384, 0.3083, 0.9429], ["N", 0.1018, 0.5849, 0.1225], ["Si", 0.3967, 0.8109, 0.7386], ["Si", 0.0807, 0.9626, 0.2144], ["N", 0.9616, 0.2726, 0.1622], ["Al", 0.59, 0.4825, 0.2736], ["N", 0.0337, 0.394, 0.9296], ["N", 0.2893, 0.7146, 0.7273], ["N", 0.9524, 0.723, 0.6915], ["N", 0.5861, 0.2377, 0.4402], ["N", 0.4068, 0.6726, 0.9686], ["N", 0.7841, 0.12, 0.4382], ["N", 0.4825, 0.5041, 0.8587], ["N", 0.8483, 0.2828, 0.8318], ["Si", 0.8894, 0.3642, 0.2558], ["N", 0.7532, 0.6132, 0.393], ["Al", 0.7326, 0.009, 0.7052], ["Al", 0.6338, 0.2579, 0.5958], ["Al", 0.7726, 0.7369, 0.2827], ["Si", 0.4665, 0.8885, 0.4767], ["N", 0.8164, 0.0381, 0.8339], ["N", 0.3765, 0.9108, 0.865], ["N", 0.349, 0.4661, 0.0929], ["N", 0.9572, 0.5393, 0.5172], ["N", 0.5297, 0.7653, 0.7839], ["Al", 0.3552, 0.6129, 0.1902], ["Si", 0.0402, 0.2728, 0.0282], ["N", 0.2076, 0.2856, 0.7173], ["Al", 0.8876, 0.1256, 0.1158], ["N", 0.5528, 0.3561, 0.1729], ["N", 0.0209, 0.9209, 0.8519], ["Al", 0.0378, 0.2053, 0.3076], ["N", 0.1655, 0.9489, 0.6357], ["N", 0.8387, 0.6969, 0.135], ["N", 0.5947, 0.0365, 0.9006], ["Al", 0.524, 0.9033, 0.9209], ["Si", 0.6345, 0.1059, 0.4007], ["N", 0.9396, 0.3072, 0.3987], ["Al", 0.4817, 0.6441, 0.3939], ["N", 0.3184, 0.6468, 0.3585], ["N", 0.5095, 0.6196, 0.2285], ["Si", 0.54, 0.3898, 0.7903], ["N", 0.1226, 0.5528, 0.7003], ["Si", 0.8933, 0.59, 0.3922], ["Si", 0.2186, 0.2786, 0.434], ["Si", 0.0362, 0.6296, 0.6134], ["Al", 0.1645, 0.4592, 0.0387], ["Si", 0.093, 0.2252, 0.6484], ["Si", 0.9011, 0.426, 0.8916], ["N", 0.1528, 0.4229, 0.4479], ["Al", 0.8843, 0.8287, 0.0495], ["N", 0.8017, 0.9699, 0.0946], ["N", 0.7237, 0.8741, 0.6168], ["Al", 0.8617, 0.3704, 0.679], ["Al", 0.2785, 0.8136, 0.2981], ["N", 0.8632, 0.7249, 0.8958], ["N", 0.0342, 0.8638, 0.0992], ["N", 0.6424, 0.8221, 0.2234], ["Si", 0.1007, 0.0002, 0.7588], ["N", 0.6081, 0.2902, 0.8711], ["N", 0.7913, 0.4486, 0.9883], ["N", 0.1722, 0.2938, 0.062], ["N", 0.9644, 0.0546, 0.2712], ["Si", 0.0388, 0.8108, 0.4209]]}, "run_times": ["r²SCAN and HSE06 on the channel's crystal in our DFT code (8 atoms): 8 s on 16 vCPUs (Intel Xeon).", "melt, quench and vibrations of the glass with PET-MAD, 6 runs (130 atoms): 1,259 to 3,785 s each on 4 vCPUs (AMD EPYC, Intel Xeon).", "r²SCAN relaxation of the glass in our DFT code, 5 runs (130 atoms): 117 to 394 s each on 16 vCPUs (AMD EPYC, Intel Xeon).", "levels of the glass in our DFT code, once with HSE06 and twice with dielectric-dependent PBE0, 5 runs (130 atoms): 137 to 277 s each on 16 vCPUs (AMD EPYC, Intel Xeon).", "r²SCAN relaxation of the glass in our DFT code, with no result: 255 s on 16 vCPUs (Intel Xeon).", "melt and quench of the insulator on the channel with PET-MAD, 10 runs (306 atoms): 851 to 1,942 s each on 16 vCPUs (AMD EPYC, Intel Xeon).", "r²SCAN relaxation of the stack in our DFT code, 10 runs (402 atoms): 151 to 547 s each on 16 vCPUs (AMD EPYC, Intel Xeon)."]}